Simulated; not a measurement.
{"formula": "NaMgHSe", "space_group": "R-3m", "property": "spin–orbit splittings at the band edges", "method": {"name": "r²SCAN with spin–orbit coupling", "program": "dft", "known_error": "In our tests on 11 semiconductors with no atom heavier than tellurium, r²SCAN's split-off energies were typically 5% under the measured ones (in Carrier and Wei, arXiv:cond-mat/0403409), while its gaps are usually too narrow, and its spin splittings have had only one test against measurement (Sakano et al., arXiv:1205.3005)."}, "notes": ["The bands, and so the gap, were made self-consistent with spin–orbit coupling, with no atom moved.", "The crystal has an inversion, which with time reversal keeps every level twofold, so no band's spins are split.", "Coordinates of k are in the reciprocal axes of the conventional cell.", "The remaining notes are on the crystal's structure and ground state.", "The gap in r²SCAN is typically 20 to 30% too narrow, by our tests."], "values": {"r²SCAN_gap_without_the_coupling_eV": 3.6, "r²SCAN_gap_with_the_coupling_eV": 3.56, "valence_top_at": "Γ", "conduction_bottom_at": "zone-boundary point k = (0.5, 0, 0.5)", "valence_spin_splitting_meV": 0, "valence_spin_splitting_coefficient_α_eV_Å": 0, "conduction_spin_splitting_meV": 0, "conduction_spin_splitting_coefficient_α_eV_Å": 0}, "structure": {"cell": {"a": 4.079, "c": 34.408}, "sites": [["Na", "3a", 0, 0, 0], ["Na", "3b", 0, 0, 0.5], ["Mg", "6c", 0, 0, 0.2477], ["H", "6c", 0, 0, 0.195], ["Se", "6c", 0, 0, 0.3892]], "relaxed_in": "r²SCAN", "starting_structure": "a calculated one from the Alexandria database"}, "ground_state": {"method": "r²SCAN", "program": "dft", "energy_above_hull_meV_per_atom": 29, "magnetic_order": "none"}, "notes_on_the_results": {"notes": ["Without the coupling, neither edge is a threefold level that lies clear of the other bands, so no split-off energy is given."]}, "run_times": {"this_property": ["r²SCAN+SOC single point with band energies (8 atoms, 64 k-points, with a search for the band edges over many further k-points): 6 s on 16 vCPUs (AMD EPYC)."]}}